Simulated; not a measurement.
{"formula": "Y8InAl2", "space_group": "Immm", "property": "relaxed structure and formation energy", "method": {"name": "r²SCAN", "program": "dft", "known_error": "On alloys and other crystals with few anions or none in our tests, it missed measured formation enthalpies by 0.05 eV per atom and volumes by 1.5% on average. Its competing phases and elements may have used any of our builds. Put on one zero, their energies agreed within 0.13 meV per atom in nine of ten, but about one magnetic run in fifty ended in another state."}, "notes": ["A learned potential took the relaxation's first steps, and DFT finished it. No distortion of lower symmetry was looked for, except any that an order of spins or orbitals brings, so the crystal may be unstable against one.", "The hull is built from a list of measured and predicted phases of these elements, in the same method. Most of those were relaxed by a learned potential and then loosely by DFT, which in a few left the potential's cell as it was.", "In our tests the cohesive energies of 22 transition metals missed by 0.4 eV per atom on average, and a compound carries its elements' errors in proportion.", "The states at the Fermi level are averaged over about 0.1 eV.", "A label such as Y1 counts that element's sites, in the structure's order.", "The formation energy is relative to hcp Y (ferromagnetic in r²SCAN, unlike the real metal; the moments lower that metal by about 40 meV per Y atom), tetragonal In and fcc Al.", "Our list of phases has no other structure of this formula, so none was compared.", "r²SCAN can give a metal moments that are too large, or that the real one lacks, and can choose the wrong order."], "structure": {"cell": {"a": 5.006, "b": 8.286, "c": 15.144}, "sites": [["Y", "4g", 0, 0.3043, 0], ["Y", "4i", 0, 0, 0.1501], ["Y", "8l", 0, 0.2155, 0.3427], ["In", "2b", 0, 0.5, 0.5], ["Al", "4j", 0.5, 0, 0.3067]], "relaxed_in": "r²SCAN", "before_relaxation": {"source": "a calculated one from the Alexandria database", "space_group": "Immm", "cell": {"a": 5.02, "b": 8.414, "c": 14.732}, "sites": [["Y", "4g", 0, 0.312, 0], ["Y", "4i", 0, 0, 0.1439], ["Y", "8l", 0, 0.2147, 0.3389], ["In", "2b", 0, 0.5, 0.5], ["Al", "4j", 0.5, 0, 0.3065]]}}, "values": {"formation_energy_eV_per_atom": -0.235, "energy_above_hull_meV_per_atom": 93, "cohesive_energy_eV_per_atom": 4.1, "band_gap_eV": 0.0, "states_at_fermi_level_per_eV_per_atom": 0.73, "unenhanced_sommerfeld_coefficient_mJ_per_K2_per_mol_of_atoms": 1.72, "density_g_per_cm3": 4.65, "volume_Å3_per_atom": 28.55, "magnetic_order": "antiferromagnetic", "kind_of_order_is_decided_in_this_method": true, "net_moment_μB_per_formula_unit": 0.0, "dimensions_of_bonding": 3, "is_polar": false, "nearest_neighbours_Å": {"Y–Al": 3.12, "Y–Y": 3.24, "Y–In": 3.35}, "neighbours": {"Y1": "7 Y (1 at 3.24, 2 at 3.40 and 4 at 3.46 Å), 2 Al at 3.35 Å and 2 In at 3.55 Å", "Y2": "2 In at 3.38 Å, 8 Y (2 at 3.40, 2 at 3.42 and 4 at 3.44 Å) and 2 Al at 3.45 Å [cuboctahedron]", "Y3": "3 Al (2 at 3.12 and 1 at 3.27 Å), 1 In at 3.35 Å and 8 Y at 3.42 to 3.80 Å", "In": "12 Y (4 at 3.35, 4 at 3.38 and 4 at 3.55 Å) [cuboctahedron]", "Al": "10 Y at 3.12 to 3.45 Å"}, "lowest_mixture_of_other_formulas": [{"formula": "Y5InAl2", "space_group": "I4/mcm", "share_of_atoms": 0.727, "formation_energy_eV_per_atom": -0.451, "structure_is_from": "Alexandria"}, {"formula": "Y", "share_of_atoms": 0.273}], "energy_above_that_mixture_meV_per_atom": 93}, "run_times": {"relaxation_and_ground_state": ["The learned potential PET-MAD, first guess at the structure, which DFT may not use (11 atoms): 14 s on 4 vCPUs (AMD EPYC).", "r²SCAN single point, 18 runs (11 atoms): from 16 s (135 k-points, light settings) to 1.8 min (135 k-points, spin-polarised, light settings) on 4 vCPUs, summing to 15 min.", "r²SCAN single point, 43 runs (spin-polarised): from 7 s (11 atoms, 144 k-points, light settings) to 42 s (11 atoms, 135 k-points, light settings) on 16 vCPUs, summing to 13 min.", "r²SCAN relaxation (11 atoms, 135 k-points, spin-polarised, 7 steps): 26 s on 16 vCPUs (AMD EPYC).", "r²SCAN single point, 3 runs (11 atoms, 135 k-points, spin-polarised, light settings): 69 to 92 s each on 16 vCPUs, summing to 3.9 min.", "r²SCAN single point with band energies (22 atoms, 150 k-points, bands at 94 k-points, spin-polarised): 56 s on 16 vCPUs (AMD EPYC).", "Together these used 6.0 vCPU-hours."]}}